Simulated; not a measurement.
{"formula": "ZnSO4·H2O", "space_group": "C2/c", "property": "surface energy and band edges", "of": {"face": "(0 1 0)", "termination": "2 O, with 2 H at 0.50 Å beneath it as cut"}, "method": {"name": "r²SCAN on a slab, with HSE06 for the band edges that are marked so", "program": "dft", "known_error": "In our tests on ten faces, ionisation energies were on average 0.4 eV off in HSE06 and 0.8 in r²SCAN, and up to 1.1 and 1.7 too low (MgO), and seven faces' affinities 0.3 and 0.4 eV off on average, and up to 0.9 and 1.2; the surface energy is untested."}, "notes": ["The band edges are the crystal's own, and leave out the face's states in the gap.", "The cut isn't flat, but goes round some atoms.", "The cut breaks 8.7 Zn–O (2.06 Å) bonds per nm², for the two new faces together.", "The slab is bare and stoichiometric. A learned potential (PET-OMat) chose its cut and starting positions, from which r²SCAN relaxed it, with its middle held. A reconstruction may have been missed.", "The remaining notes are on the crystal's structure and ground state.", "The gap in r²SCAN is typically 20 to 30% too narrow, by our tests."], "values": {"surface_energy_J_per_m2": 0.56, "ionisation_energy_eV": 8.5, "electron_affinity_eV": 3.26, "ionisation_energy_hse06_eV": 9.47, "electron_affinity_hse06_eV": 2.84, "gap_at_face_eV": 4.25, "filled_surface_states_above_valence_top_eV": 0.67, "empty_surface_states_below_conduction_bottom_eV": 0.32, "tensile_surface_stress_averaged_over_directions_N_per_m": 1.7, "outer_atoms_move_out_from_slab_middle_A": {"O": -0.09}}, "structure": {"cell": {"a": 6.822, "b": 7.713, "c": 7.497, "beta": 116.1}, "sites": [["Zn", "4c", 0.25, 0.25, 0], ["H", "8f", 0.0878, 0.0415, 0.7056], ["S", "4e", 0, 0.4103, 0.25], ["O", "4e", 0, 0.8837, 0.25], ["O", "8f", 0.0179, 0.3016, 0.0968], ["O", "8f", 0.1975, 0.4771, 0.8408]], "relaxed_in": "r²SCAN", "starting_structure": "a measured one from the Crystallography Open Database", "slab": {"atoms": 90, "thickness_A": 19.3, "surface_cell": {"a": 6.82, "b": 7.5, "gamma": 116.1}}}, "ground_state": {"method": "r²SCAN", "program": "dft", "energy_above_hull_meV_per_atom": 0, "magnetic_order": "none"}, "notes_on_the_results": {"notes": ["Another cut of this face gives 0.56 J/m²."]}, "run_times": {"this_property": ["The learned potential PET-OMat, first guess at the structure, which DFT may not use (18 atoms): 9 s on 4 vCPUs (Intel Xeon).", "The learned potential PET-OMat, screening and relaxations of candidate slabs, 3 runs (at most 128 atoms): from 2.7 min (1 face) to 13 min (12 faces) on 16 vCPUs (AMD EPYC), summing to 19 min.", "r²SCAN relaxation in a fixed cell, 8 runs (cell with vacuum): from 16 s (54 atoms, 9 k-points, 5 steps) to 72 s (90 atoms, 6 k-points, 12 steps) on 16 vCPUs (AMD EPYC), summing to 5.7 min.", "r²SCAN single point, 10 runs (cell with vacuum): from 13 s (54 atoms, 6 k-points) to 33 s (126 atoms, 6 k-points) on 16 vCPUs (AMD EPYC), summing to 3.3 min.", "r²SCAN single point, 5 runs: from 11 s (18 atoms, 63 k-points) to 37 s (54 atoms, 4 k-points, cell with vacuum) on 4 vCPUs (AMD EPYC), summing to 99 s.", "r²SCAN single point with band energies, 4 runs (cell with vacuum): from 44 s (90 atoms, 9 k-points, bands at 20 k-points) to 71 s (126 atoms, 6 k-points, bands at 17 k-points) on 16 vCPUs (AMD EPYC), summing to 4.0 min.", "r²SCAN single point with band energies, 2 runs (18 atoms, bands at 1 k-point): 7 s (30 k-points) and 7 s (45 k-points) on 4 vCPUs (AMD EPYC).", "HSE06 single point with band energies (18 atoms, 30 k-points, bands at 1 k-point): 8 s on 16 vCPUs (AMD EPYC).", "HSE06 single point, 4 runs (cell with vacuum): from 32 s (54 atoms, 4 k-points) to 80 s (90 atoms, 4 k-points) on 16 vCPUs (AMD EPYC), summing to 3.4 min.", "Together these used 9.7 vCPU-hours.", "These runs were for 4 cuts of its faces together."]}}